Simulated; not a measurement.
{"formula": "Ca5Zr3F22", "space_group": "P2_12_12", "property": "dielectric response", "method": {"name": "r²SCAN perturbation theory, at 0 K", "program": "dft", "known_error": "In our tests against measurements, in r²SCAN, electronic permittivities under 5, in transition metals' compounds, were typically 10% off (4 crystals), and static ones under 20 were 4% off (85, mostly measured at room temperature)."}, "notes": ["The indices and the reflectance, at normal incidence, hold well below the gap and above the vibrations, and the polarisability is by Clausius and Mossotti's relation. A single permittivity is a mean over directions, and the single index and the reflectance follow from the mean electronic permittivity. The principal indices are listed lowest first, and the birefringence is their spread.", "Tensors have x along a and y in the plane of a and b, and a Born tensor is that of the atom at its site's listed position, with a row for each direction of the field. An element's sites are numbered in the structure's order.", "The listed frequencies are harmonic, at Γ and transverse, with each degenerate set given once. Stability away from Γ wasn't calculated.", "The static permittivity is for a cell that keeps its shape, so it leaves out any part from a piezoelectric strain.", "The remaining notes are on the crystal's structure and ground state.", "The gap of a halide in r²SCAN is typically 25 to 35% too narrow, by our tests."], "structure": {"cell": {"a": 7.387, "b": 9.993, "c": 9.893}, "sites": [["Ca", "2a", 0, 0, 0.0183], ["Ca", "2a", 0, 0, 0.4621], ["Ca", "2b", 0, 0.5, 0.9409], ["Ca", "4c", 0.2366, 0.2885, 0.2475], ["Zr", "2b", 0, 0.5, 0.5392], ["Zr", "4c", 0.2475, 0.2123, 0.7772], ["F", "4c", 0.0037, 0.1971, 0.8788], ["F", "4c", 0.0167, 0.6552, 0.1204], ["F", "4c", 0.0574, 0.8506, 0.2904], ["F", "4c", 0.0647, 0.1528, 0.6291], ["F", "4c", 0.0818, 0.6165, 0.3709], ["F", "4c", 0.0887, 0.3905, 0.7139], ["F", "4c", 0.2166, 0.0093, 0.8296], ["F", "4c", 0.2215, 0.6111, 0.605], ["F", "4c", 0.2254, 0.3939, 0.4684], ["F", "4c", 0.2385, 0.1127, 0.1053], ["F", "4c", 0.2409, 0.8515, 0.0671]], "relaxed_in": "r²SCAN", "starting_structure": "a measured one from the Crystallography Open Database"}, "values": {"static_permittivity": 11.1, "electronic_permittivity": 2.47, "ionic_permittivity": 8.67, "refractive_index": 1.57, "principal_refractive_indices": [1.557, 1.567, 1.589], "birefringence": 0.032, "reflectance_below_the_gap": 0.049, "electronic_polarisability_Å3_per_formula_unit": 28.6, "static_permittivity_tensor": [[13.5, 0, 0], [0, 9.56, 0], [0, 0, 10.4]], "electronic_permittivity_tensor": [[2.52, 0, 0], [0, 2.45, 0], [0, 0, 2.42]], "born_charges_e": [{"site": "Ca1", "mean": 2.48, "tensor": [[2.58, 0.14, 0], [0.03, 2.47, 0], [0, 0, 2.39]]}, {"site": "Ca2", "mean": 2.51, "tensor": [[2.71, 0.01, 0], [0.01, 2.38, 0], [0, 0, 2.44]]}, {"site": "Ca3", "mean": 2.5, "tensor": [[2.49, 0.1, 0], [-0.02, 2.49, 0], [0, 0, 2.5]]}, {"site": "Ca4", "mean": 2.5, "tensor": [[2.59, -0.11, -0.02], [-0.04, 2.57, 0.05], [-0.02, 0.02, 2.35]]}, {"site": "Zr1", "mean": 4.8, "tensor": [[4.95, 0.1, 0], [0.09, 4.48, 0], [0, 0, 4.98]]}, {"site": "Zr2", "mean": 4.75, "tensor": [[4.93, -0.02, -0.01], [-0.02, 4.82, 0.21], [-0.02, 0, 4.5]]}, {"site": "F1", "mean": -1.2, "tensor": [[-1.62, -0.07, 0.26], [-0.06, -0.91, 0.16], [0.32, 0.19, -1.07]]}, {"site": "F2", "mean": -1.21, "tensor": [[-1.55, -0.19, -0.25], [-0.15, -0.89, -0.26], [-0.3, -0.32, -1.19]]}, {"site": "F3", "mean": -1.22, "tensor": [[-1.31, 0.39, 0.23], [0.41, -1.32, -0.36], [0.22, -0.35, -1.03]]}, {"site": "F4", "mean": -1.18, "tensor": [[-1.26, -0.22, -0.44], [-0.22, -0.96, -0.36], [-0.45, -0.35, -1.33]]}, {"site": "F5", "mean": -1.28, "tensor": [[-1.07, -0.38, 0.56], [-0.4, -1.12, 0.73], [0.56, 0.67, -1.64]]}, {"site": "F6", "mean": -1.27, "tensor": [[-0.95, 0.48, -0.32], [0.5, -1.45, 0.54], [-0.31, 0.52, -1.4]]}, {"site": "F7", "mean": -1.21, "tensor": [[-0.84, -0.1, 0.13], [-0.07, -1.82, 0.15], [0.13, 0.18, -0.96]]}, {"site": "F8", "mean": -1.21, "tensor": [[-1.48, -0.36, -0.23], [-0.38, -1.2, -0.34], [-0.21, -0.35, -0.93]]}, {"site": "F9", "mean": -1.18, "tensor": [[-1.5, 0.28, 0.23], [0.29, -1.01, -0.27], [0.2, -0.23, -1.02]]}, {"site": "F10", "mean": -1.21, "tensor": [[-1.31, 0.01, -0.06], [0.02, -1.23, -0.28], [-0.08, -0.25, -1.11]]}, {"site": "F11", "mean": -1.23, "tensor": [[-0.97, 0.03, -0.08], [0.03, -1.39, 0.54], [-0.09, 0.56, -1.32]]}], "infrared_active_frequencies_cm-1": [59, 69, 70, 77, 77, 87, 93, 95, 102, 105, 112, 118, 121, 125, 128, 134, 136, 136, 138, 139, 141, 148, 149, 149, 155, 159, 160, 163, 166, 172, 178, 178, 179, 183, 185, 188, 189, 191, 192, 195, 196, 200, 200, 206, 208, 209, 212, 216, 218, 220, 225, 227, 228, 230, 233, 241, 242, 246, 247, 253, 254, 254, 259, 261, 267, 270, 275, 276, 277, 282, 285, 288, 290, 291, 301, 302, 304, 305, 312, 313, 314, 318, 318, 323, 325, 329, 333, 333, 335, 340, 344, 347, 349, 351, 354, 354, 359, 360, 362, 367, 370, 372, 372, 380, 390, 394, 396, 399, 401, 409, 411, 412, 418, 421, 423, 426, 426, 432, 443, 444, 449, 450, 462, 470, 473, 477, 479, 481, 497, 533, 562, 567, 571, 586], "permittivity_that_each_adds": [0.13, 1.14, 0.08, 0.2, 0.0, 0.03, 0.0, 0.14, 0.2, 0.03, 0.01, 0.1, 0.01, 0.05, 0.02, 0.03, 0.02, 0.0, 0.02, 0.04, 0.03, 0.0, 0.11, 0.26, 0.15, 0.04, 0.2, 0.01, 0.13, 0.1, 0.1, 0.04, 0.26, 0.46, 0.25, 0.08, 0.02, 0.04, 0.01, 0.01, 0.0, 0.3, 0.01, 0.01, 0.13, 0.2, 0.01, 0.19, 0.03, 0.0, 0.01, 0.03, 0.0, 0.26, 0.27, 0.03, 0.07, 0.01, 0.02, 0.16, 0.05, 0.02, 0.02, 0.01, 0.04, 0.05, 0.02, 0.15, 0.14, 0.08, 0.07, 0.0, 0.01, 0.0, 0.0, 0.16, 0.0, 0.15, 0.04, 0.05, 0.0, 0.0, 0.02, 0.01, 0.0, 0.01, 0.12, 0.01, 0.03, 0.01, 0.0, 0.01, 0.05, 0.0, 0.0, 0.01, 0.05, 0.0, 0.0, 0.04, 0.01, 0.0, 0.0, 0.01, 0.01, 0.07, 0.07, 0.01, 0.01, 0.02, 0.07, 0.01, 0.03, 0.02, 0.01, 0.06, 0.13, 0.02, 0.05, 0.05, 0.0, 0.14, 0.04, 0.02, 0.02, 0.0, 0.02, 0.0, 0.02, 0.0, 0.0, 0.0, 0.0, 0.01], "other_optical_frequencies_cm-1": [78, 96, 105, 112, 124, 133, 145, 156, 161, 163, 175, 180, 192, 193, 204, 213, 228, 235, 255, 256, 268, 278, 289, 299, 309, 315, 324, 331, 344, 357, 366, 375, 382, 393, 404, 417, 434, 445, 454, 477, 510, 548, 589], "highest_polar_longitudinal_frequency_cm-1": 604}, "ground_state": {"method": "r²SCAN", "program": "dft", "energy_above_hull_meV_per_atom": 0, "magnetic_order": "none"}, "notes_on_the_results": {"notes": ["Of the 8.67 that the ions add to the mean permittivity, 1.14 comes from the vibration at 69 cm⁻¹ (kinetic energy 62% F, 26% Ca and 11% Zr). The lowest vibration that adds 0.1 or more is at 59 cm⁻¹ (81% F and 13% Zr), and adds 0.13. The polar vibrations' mean frequency, weighted by what each adds and taken over inverse squares, is 129 cm⁻¹.", "The lowest optical vibration's kinetic energy is 81% F and 13% Zr, and the highest one's 98% F."]}, "run_times": {"this_property": ["r²SCAN DFPT Γ-point phonons, permittivity and Born charges with their ground state (60 atoms, 3×3×3 k-mesh, further k-points of its own for the field's response): 12 min on 16 vCPUs (Intel Xeon)."]}}